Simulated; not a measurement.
{"formula": "C14H13NO6", "space_group": "P-1", "property": "Bader charges", "method": {"name": "r²SCAN+rVV10, with Bader's analysis of the density", "program": "our DFT code", "known_error": "In our tests on over 100 crystals, our DFT code's and VASP's mean charges of an element differed by 0.01 e in the median, and by about 0.3 e at most, in perchlorates, where our DFT code's match a calculation with all the electrons."}, "notes": ["Sites are numbered by element in the order of the structure's list, and are given only where an element's atoms differ by 0.05 e or more.", "A Bader charge is not an oxidation state: in a salt it's usually smaller, and in an alloy it also counts how the atoms share the space.", "Our own script averages the atoms' charges, and gives any maximum of the density on a bond between two like atoms of a non-metal or metalloid to those atoms."], "caution": "The crystal's structure or ground state is in some doubt; see the notes after the results.", "values": {"mean_charges_e": {"C": 0.42, "H": 0.22, "O": -1.22, "N": -1.38}, "charges_of_unlike_sites_e": {"C1": 0.04, "C2": 0.49, "C3": 0.51, "C4": -0.01, "C5": 0.04, "C6": 1.68, "C7": 0.4, "C8": 1.7, "C9": -0.02, "C10": 0.56, "C11": -0.03, "C12": -0.03, "C13": 0.57, "C14": -0.02, "H1": 0.1, "H2": 0.57, "H3": 0.18, "H4": 0.05, "H5": 0.07, "H6": 0.16, "H7": 0.06, "H8": 0.64, "H9": 0.14, "H10": 0.09, "H11": 0.05, "H12": 0.64, "H13": 0.08, "O1": -1.28, "O2": -1.15, "O3": -1.21, "O4": -1.21, "O5": -1.25, "O6": -1.22}, "mean_basin_volumes_Å3": {"C": 8.8, "H": 5.0, "O": 16.1, "N": 13.5}}, "structure": {"cell": {"a": 6.798, "b": 8.799, "c": 11.302, "alpha": 103.24, "beta": 97.38, "gamma": 110.53}, "sites": [["C", "2i", -0.0068, 0.357, 0.3301], ["C", "2i", 0.0629, 0.5152, 0.3116], ["C", "2i", 0.1477, 0.5993, 0.894], ["C", "2i", 0.1489, 0.783, 0.7682], ["C", "2i", 0.22, 0.7607, 0.8816], ["C", "2i", 0.2302, 0.959, 0.7569], ["C", "2i", 0.2249, 0.1294, 0.6264], ["C", "2i", 0.247, 0.9554, 0.2578], ["C", "2i", 0.2532, 0.1527, 0.1285], ["C", "2i", 0.3188, 0.3137, 0.1134], ["C", "2i", 0.3229, 0.1285, 0.242], ["C", "2i", 0.458, 0.4536, 0.2134], ["C", "2i", 0.465, 0.2697, 0.3416], ["C", "2i", 0.4712, 0.568, 0.6738], ["H", "2i", 0.0493, 0.3425, 0.419], ["H", "2i", 0.0461, 0.659, 0.1905], ["H", "2i", 0.1764, 0.6301, 0.3819], ["H", "2i", 0.1677, 0.2109, 0.6882], ["H", "2i", 0.1574, 0.1097, 0.5291], ["H", "2i", 0.2, 0.5702, 0.9774], ["H", "2i", 0.1489, 0.0425, 0.0516], ["H", "2i", 0.1386, 0.2445, 0.947], ["H", "2i", 0.3321, 0.8667, 0.9587], ["H", "2i", 0.4003, 0.1815, 0.6456], ["H", "2i", 0.3666, 0.4598, 0.5953], ["H", "2i", 0.4805, 0.1265, 0.4394], ["H", "2i", 0.507, 0.5782, 0.1993], ["O", "2i", 0.1061, 0.8336, 0.1682], ["O", "2i", 0.1487, 0.9635, 0.6448], ["O", "2i", 0.2526, 0.3456, 0.0072], ["O", "2i", 0.3552, 0.0819, 0.8406], ["O", "2i", 0.3227, 0.9361, 0.3585], ["O", "2i", 0.4556, 0.7476, 0.549], ["N", "2i", -0.0086, 0.5326, 0.2013]], "relaxed_in": "r²SCAN+rVV10", "starting_structure": "a measured one from the Crystallography Open Database"}, "ground_state": {"method": "r²SCAN+rVV10", "program": "our DFT code", "energy_above_hull_meV_per_atom": 211, "magnetic_order": "none"}, "notes_on_the_results": {"notes": ["The remaining notes are on the crystal's structure and ground state.", "Its volume ends 10% smaller than in the measured structure from which it began. The calculation leaves out thermal and zero-point expansion.", "In our tests on crystals of molecules, so narrow a gap in r²SCAN+rVV10 was typically 25 to 40% narrower than HSE06's, which may itself be too narrow."]}, "run_times": {"this_property": ["Our DFT code, r²SCAN+rVV10 single point with Bader charges (68 atoms, 72 k-points): 53 s on 16 vCPUs (AMD EPYC)."]}}